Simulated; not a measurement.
{"material": "amorphous As₃₉Ge₃₀Te₃₁", "nominal_atomic_percent": {"As": 39.0, "Ge": 30.0, "Te": 31.0}, "how_its_cells_were_made": "A learned potential (a NEP) cooled 6 melts of about 100 atoms (starting temperature 1200 K) at 0.7 K/ps, under 0.3 GPa, and another, PET-MAD, annealed them. VASP, in r²SCAN+rVV10 without spin, then relaxed each glass's atoms and volume at 0 K. The melts were cooled under a load, which was chosen to bring six trial glasses near their measured densities. So fast a quench leaves more disorder than a real glass has, and the composition may really crystallise or unmix.", "cell": "Number 5 of 6. One cell's values scatter about the glass's.", "atoms_in_the_cell": {"As": 38, "Ge": 29, "Te": 30}, "structure": {"method": "A learned potential's quench, last relaxed in r²SCAN+rVV10 by our DFT code.", "cubic_cell_side_angstrom": 14.111, "positions_angstrom": {"As": [[5.15, 5.44, 7.87], [3.05, 12.12, 6.64], [7.75, 7.94, 5.33], [11.94, 5.72, 1.81], [7.81, 9.21, 11.59], [0.6, 6.4, 9.31], [11.2, 9.28, 4.54], [11.76, 4.35, 8.12], [10.12, 0.66, 6.56], [4.39, 10.26, 5.77], [2.44, 13.86, 2.24], [0.35, 1.08, 12.01], [6.86, 10.77, 6.28], [4.57, 3.49, 6.4], [5.61, 9.51, 2.35], [2.36, 11.32, 11.5], [5.12, 13.38, 13.45], [0.74, 8.74, 1.67], [4.63, 11.06, 10.55], [3.71, 7.12, 6.38], [9.46, 5.79, 2.1], [0.66, 4.5, 6.61], [6.15, 0.7, 6.52], [13.98, 4.24, 4.3], [3.57, 0.64, 9.45], [11.26, 7.09, 5.78], [3.26, 11.76, 13.77], [4.64, 12.84, 3.0], [8.17, 1.78, 3.18], [0.42, 3.22, 10.6], [6.66, 12.78, 7.78], [0.66, 8.01, 4.02], [1.11, 7.76, 11.28], [8.09, 13.12, 9.93], [6.13, 4.27, 4.67], [8.4, 4.09, 5.63], [3.69, 10.61, 3.43], [12.32, 6.18, 9.8]], "Ge": [[13.0, 2.37, 8.9], [5.0, 9.88, 14.05], [7.68, 2.61, 14.09], [13.43, 10.35, 9.76], [13.72, 10.91, 1.86], [12.24, 0.27, 10.13], [13.59, 1.64, 3.92], [2.82, 5.02, 5.55], [9.29, 6.16, 4.58], [10.99, 4.59, 13.33], [13.54, 9.81, 5.28], [9.4, 7.88, 12.98], [4.21, 13.8, 5.26], [5.66, 6.7, 4.94], [13.02, 7.52, 0.49], [7.78, 4.78, 7.97], [12.84, 6.46, 3.99], [3.54, 7.36, 10.91], [11.56, 12.9, 0.39], [9.88, 10.96, 5.87], [4.63, 0.9, 11.66], [3.89, 0.96, 0.67], [12.88, 4.7, 11.71], [1.69, 13.6, 10.58], [9.23, 11.0, 10.62], [11.46, 1.28, 0.87], [10.25, 13.55, 8.71], [8.13, 0.23, 5.12], [4.39, 12.58, 8.66]], "Te": [[8.64, 8.16, 1.37], [2.65, 2.32, 12.89], [13.9, 2.18, 1.26], [11.6, 13.0, 5.39], [10.96, 10.84, 8.59], [6.81, 2.22, 11.55], [8.19, 0.14, 1.16], [9.05, 5.63, 11.82], [5.3, 2.97, 1.38], [7.77, 11.92, 4.08], [4.3, 8.98, 9.0], [0.25, 8.83, 7.69], [0.79, 1.94, 7.1], [10.2, 12.89, 12.2], [2.63, 1.52, 4.15], [8.31, 7.45, 7.86], [10.74, 2.51, 3.12], [0.64, 5.94, 13.23], [3.95, 4.89, 10.14], [7.37, 10.94, 13.46], [14.06, 12.44, 13.86], [11.1, 10.88, 1.94], [2.08, 4.91, 3.01], [4.84, 7.02, 2.48], [9.69, 3.26, 9.28], [0.0, 12.85, 8.68], [11.86, 8.77, 12.61], [4.98, 7.42, 13.08], [0.47, 11.99, 4.04], [10.58, 2.11, 12.62]]}}, "density": {"method": "The volume that VASP's r²SCAN+rVV10 gave after the learned potential's quench.", "known_error": "It was about 4% under the measured density in 32 chalcogenide glasses and films.", "g_per_cm3": 5.19}, "thermal_conductivity": {"method": "Calculated by the harmonic theory of Allen and Feldman, in r²SCAN+rVV10 without spin, by our plane-wave PAW DFT code. That relaxed the cell's atoms again at its volume, to 0.003 eV/Å, and found its force constants by perturbation theory, at 300 eV and Γ. They were interpolated to 4×4×4 wavevectors. The long-ranged forces of the Born charges are left out in this cell, where the filled and empty levels at that k-point, which may be a defect's, lie within 0.5 eV, and the levels there are smeared by 0.05 eV. A mode's diffusivity sums its couplings to the others by the heat flux, and we gave that sum's delta function a Gaussian's standard deviation of 0.41 meV, which is four spacings of the lower half of the modes. The modes have Bose–Einstein statistics, and the structure is frozen at every temperature. Anharmonicity, the long free paths of sound waves, any electrons' heat and a film's interfaces are left out.", "known_error": "It usually reads low, and it failed its check on changes. For about 35 chalcogenide glasses and films at room temperature, it gave a median of about 0.75 of the measured value, and 0.6 to 1.15 for eight in ten. Most bulk selenides read about 0.7, as did Ge₂Sb₂Te₅, the best-measured film, while one laboratory's films and two Te-rich glasses mostly read high. It followed the changes among bulk Ge–Ga–Se glasses, but among like tellurides it did worse than assuming none. Other temperatures are unchecked, and many such glasses soften or crystallise below 600 K.", "at_300_k_w_per_m_k": 0.163, "along_x_y_and_z_at_300_k_w_per_m_k": [0.171, 0.144, 0.174], "by_temperature_w_per_m_k": {"100 K": 0.148, "150 K": 0.157, "200 K": 0.16, "250 K": 0.162, "300 K": 0.163, "400 K": 0.164, "500 K": 0.164, "600 K": 0.165}}, "run_times": ["r²SCAN+rVV10 relaxation, perturbation theory and Allen–Feldman sums in our DFT code (97 atoms): 857 s on 16 vCPUs (AMD EPYC)."]}